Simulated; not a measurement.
{"formula": "SrAu2SnS4", "space_group": "I222", "property": "piezoelectric response", "method": {"name": "r²SCAN+rVV10, from the Berry phases and stresses of strained cells, the Born charges and the vibrations at Γ, at 0 K, with the response to a field in r²SCAN", "program": "dft", "known_error": "In our tests of r²SCAN on three crystals like wurtzite, d₃₃ was 2 to 20% from the measured one, and a soft crystal's coefficients, or those whose electrons' and atoms' parts largely cancel, can be much further off."}, "notes": ["The coefficients are the independent ones of one domain, in Voigt's notation, with x along a and y in the plane of a and b. e is for a held strain, and d for a free crystal. Both change sign in the inverted crystal.", "The values leave out spin–orbit coupling."], "caution": "Some of these results are doubtful; see the notes after them.", "values": {"largest_longitudinal_e_C_per_m2": 0.49, "largest_longitudinal_d_pC_per_N": null, "largest_shear_d_pC_per_N": null, "size_of_hydrostatic_d_pC_per_N": 0.0, "largest_longitudinal_g_mV_m_per_N": null, "largest_thickness_coupling_k2_percent": 4.6, "largest_shear_thickness_coupling_k2_percent": null, "largest_clamped_film_e31f_C_per_m2": 1.13, "largest_harvesting_figure_GPa": 7.8, "e_C_per_m2": {"e14": -0.34, "e25": -0.09, "e36": -0.84}, "d_pC_per_N": null, "elastic_constants_GPa": {"C11": 76.0, "C12": 17.7, "C13": 32.6, "C22": 56.5, "C23": 21.8, "C33": 36.1, "C44": 2.1, "C55": 15.7, "C66": 6.5}}, "structure": {"cell": {"a": 6.514, "b": 7.61, "c": 8.038}, "sites": [["Sr", "2a", 0, 0, 0], ["Au", "4h", 0.5, 0.3048, 0], ["Sn", "2d", 0, 0.5, 0], ["S", "8k", 0.212, 0.3086, 0.83]], "relaxed_in": "r²SCAN+rVV10", "starting_structure": "a calculated one, made by putting other elements into a structure from the Materials Project or the Crystallography Open Database and relaxing it with the learned potential PET-OMat"}, "ground_state": {"method": "r²SCAN+rVV10", "program": "dft", "energy_above_hull_meV_per_atom": 57, "magnetic_order": "none"}, "notes_on_the_results": {"notes": ["Strain coefficients, for a free crystal, as calculated but too unsure to count: d₁₄ = −160, d₂₅ = −5.7 and d₃₆ = −129 pC/N.", "The longitudinal e is largest in size along (x, y, z) = (0.58, 0.58, 0.58), at −0.49 C/m². Of that, −0.17 comes from the electrons with the atoms held, and −0.32 from the atoms' shifts, to which the vibration at 35 cm⁻¹ (77% Sr and 13% Au, by kinetic energy) gives −0.24.", "A plate's most nearly longitudinal thickness vibration has a coupling k² of up to 4.6%, with the plate's normal along (x, y, z) = (0.47, 0.66, 0.58). Along it, the static permittivity with the cell held is 12.7, and the stiffness against stretching is 42 GPa. A shear thickness vibration's k² is too unsure to count as a result, since a small error in the forces would change it by more than a quarter.", "In a film that its substrate holds in the plane, the transverse coefficient e₃₁,f, which is the charge on its faces for a stretch in the plane, is up to 1.13 C/m² in size, with the film's normal along (x, y, z) = (0.46, 0.31, 0.83). With that normal, e₃₁,f is +1.13 C/m² for a stretch along (x, y, z) = (−0.49, 0.87, −0.05), against +0.04 for one across that. Of the +1.13, +0.33 comes from the electrons with the atoms held, and +0.80 from the atoms' shifts, to which the vibration at 35 cm⁻¹ (77% Sr and 13% Au, by kinetic energy) gives +0.71. The harvesting figure e₃₁,f²/ε is up to 7.8 GPa, with the normal along (x, y, z) = (0.51, 0.40, 0.77), where e₃₁,f is 1.10 C/m² in size and the film's relative permittivity is 17.7.", "The strain coefficients d are too unsure to count one by one, since together they would change by more than a quarter with C₁₁, C₂₂, … C₆₆ each 1 GPa stiffer and the vibrations stiffer by their likely error. Most of that change comes from the elastic constants. So stiffened, the largest longitudinal d would be 36.7 pC/N, a plate's largest voltage coefficient g would be 267 mV m/N and the largest shear coefficient would be 94.1 pC/N. The crystal isn't polar, so an equal pressure on all sides gives no polarisation.", "Those oversensitive figures came out as follows: the shear k² 38.0%, the largest longitudinal d 56.8 pC/N, a plate's largest g 358.4 mV m/N and the largest shear coefficient 160.3 pC/N.", "The remaining notes are on the crystal's structure and ground state.", "At its size, the gap in r²SCAN+rVV10 is typically 20 to 40% too narrow, by our tests, and can be under half the real one."]}, "run_times": {"this_property": ["r²SCAN+rVV10 finite-difference Γ-point phonons with their ground state (8 atoms, 72 k-points): 79 s on 16 vCPUs (Intel Xeon).", "r²SCAN DFPT permittivity and Born charges with their ground state (8 atoms, 72 k-points, further k-points of its own for the field's response): 18 s on 16 vCPUs (AMD EPYC).", "r²SCAN+rVV10 single point with Berry-phase polarisation, 7 runs (8 atoms, 5×5×5 k-mesh): 15 to 26 s each on 4 vCPUs (Intel Xeon), summing to 2.6 min.", "Together these used 36 vCPU-minutes."]}}